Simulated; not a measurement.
{"formula": "Rb2NaAlF6", "space_group": "Fm-3m", "property": "Seebeck coefficient against doping and temperature", "of": {"carriers": "electrons"}, "method": {"name": "Boltzmann equation at a constant relaxation time, on r²SCAN's bands with spin–orbit coupling", "program": "The DFT code and BoltzTraP2 26.3.1", "known_error": "In our only tests with gaps over 1 eV in r²SCAN, on three oxides and TiCoSb, whose gaps reach 2.2 eV, it fell short of all 14 measured coefficients, typically by a third."}, "notes": ["BoltzTraP2 interpolated the bands from 37 k-points that symmetry leaves distinct, and misses further points near the edges by about 1 meV.", "Each mass is that of one parabolic band with as many electrons and the same conductivity or Seebeck coefficient.", "While one sign of carrier conducts, the coefficient depends on how the relaxation time changes with energy, and not on its length. The second set of values has scattering in proportion to the density of states, which in doped crystals missed measurements by more, nearly always falling short, and sometimes had the wrong sign.", "The highest power factor is sought among the dopings of 10¹⁷ to 10²¹ per cm³ that give the coefficient the carriers' own sign, and leave the Fermi level within 0.5 eV of the gap.", "Doping only moves the Fermi level in the static crystal's bands, which is crude at 10²¹ per cm³. Phonon drag and polarons are left out, and whether the crystal can be so doped or so heated isn't calculated.", "The remaining notes are on the crystal's structure and ground state.", "The gap of a halide in r²SCAN is typically 25 to 35% too narrow, by our tests."], "caution": "Some of these results are doubtful; see the notes after them.", "structure": {"cell": {"a": 8.271}, "sites": [["Rb", "8c", 0.25, 0.25, 0.25], ["Na", "4a", 0, 0, 0], ["Al", "4b", 0.5, 0.5, 0.5], ["F", "24e", 0.2794, 0, 0]], "relaxed_in": "r²SCAN", "starting_structure": "a calculated one from the Materials Project"}, "values": {"net_doping_per_cm3": [1e+18, 1e+19, 1e+20, 1e+21], "seebeck_coefficient_microvolt_per_K": {"300 K": [-403, -212, -68, null], "600 K": [-493, -297, -123, null], "900 K": [-546, -349, -165, null]}, "seebeck_coefficient_with_scattering_by_density_of_states_microvolt_per_K": {"300 K": [-355, -170, -45, null], "600 K": [-446, -252, -88, null], "900 K": [-498, -302, -124, null]}, "conductivity_over_relaxation_time_1e18_per_ohm_m_s": {"300 K": [0.056, 0.56, 5.5, null], "600 K": [0.055, 0.55, 5.4, null], "900 K": [0.054, 0.54, 5.3, null]}, "fermi_level_above_the_conduction_band_bottom_eV": {"300 K": [-0.06, 0.01, 0.15, null], "600 K": [-0.17, -0.04, 0.14, null], "900 K": [-0.3, -0.11, 0.11, null]}, "conductivity_mass_in_electron_masses": {"300 K": [0.5, 0.5, 0.51, null], "600 K": [0.51, 0.51, 0.52, null], "900 K": [0.52, 0.52, 0.53, null]}, "seebeck_mass_in_electron_masses": {"300 K": [0.5, 0.5, 0.5, null], "600 K": [0.5, 0.5, 0.5, null], "900 K": [0.5, 0.5, 0.5, null]}, "highest_power_factor_over_relaxation_time_1e10_W_per_m_K2_s": {"300 K": 2.9, "600 K": 8.2, "900 K": 15}, "doping_at_that_power_factor_per_cm3": {"300 K": 3e+19, "600 K": 9e+19, "900 K": 2e+20}, "seebeck_coefficient_at_that_power_factor_microvolt_per_K": {"300 K": -129, "600 K": -130, "900 K": -131}, "gap_of_these_bands_eV": 8.14}, "ground_state": {"method": "r²SCAN", "program": "dft", "energy_above_hull_meV_per_atom": 0, "magnetic_order": "none"}, "notes_on_the_results": {"notes": ["The bands have a gap of 8.14 eV, against a gap of 8.15 eV without spin–orbit coupling.", "Within 0.3 eV of their bottom, the conduction bands have minima at Γ (one valley).", "A null Seebeck coefficient at one doping is where the Fermi level would lie over 0.5 eV beyond the gap, which wasn't calculated."]}, "run_times": {"this_property": ["r²SCAN+SOC single point with band energies, 2 runs (10 atoms, 4×4×4 k-mesh): 8 s (bands at 7 k-points) and 10 s (bands at 20 k-points) on 4 vCPUs (AMD EPYC).", "r²SCAN+SOC single point with band energies (10 atoms, 4×4×4 k-mesh, bands at 38 k-points): 7 s on 16 vCPUs (AMD EPYC).", "BoltzTraP2, band interpolation and Boltzmann transport (10 atoms, 10 bands, 37 irreducible k-points): 9 s on 4 vCPUs (AMD EPYC).", "BoltzTraP2, band interpolation and search for valleys (10 atoms, 10 bands, 37 irreducible k-points): 4 s on 4 vCPUs (AMD EPYC).", "Together these used 3.9 vCPU-minutes."]}}